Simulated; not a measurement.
{"formula": "La2Pt2Cu", "space_group": "C2/m", "property": "optical response and colour of a metal", "method": {"name": "r²SCAN", "program": "dft", "known_error": "In our tests on 21 metals, its reflectance near 633 nm missed the measured one by 4 percentage points in the median, but by 19 to 28 in copper, TiN and AuAl₂, and in an earlier test by 38 in VN."}, "notes": ["The spectrum is that of independent particles, without local fields or spin–orbit coupling. The free electrons' damping isn't calculated, but taken as 0.1 eV. The transitions between bands are smeared by 0.1 eV, and their lifetimes, which would smooth peaks and dips, are left out.", "A reflectance is a flat surface's at normal incidence, and the colour is that of its mirror reflection in daylight. They and ε are means over polarisations. The film is free-standing and has that mean ε, and the sunlight is AM1.5G. The sphere is far smaller than the wavelength, and a value for a range is a mean over photon energy.", "r²SCAN puts the filled d bands of Cu too high, so any transitions from them begin too low, in a true metal by some tenths of an eV. r²SCAN misplaces the f levels of La, so the transitions from or to them are unreliable.", "The lowest plasmon is taken as the first energy at which ε₁ rises through zero with an ε₂ under 2, or under 5 if that zero is sharp. The strongest peak of energy loss can lie far higher. Over 8 eV ε₁ often grazes zero, so the plasmon can be many eV wide, and another zero could have counted. Its energy hasn't been tested against measurement."], "values": {"unscreened_plasma_energy_of_free_electrons_eV": 2.98, "least_unscreened_plasma_energy_over_polarisations_eV": 2.57, "polarisation_of_plasmon_and_onset": "in the direction in which the crystal conducts best", "lowest_plasmon_eV": 11.12, "interband_onset_eV": null, "reflectance_percent": {"450 nm": 45, "550 nm": 45, "633 nm": 49, "650 nm": 50}, "permittivity_at_633_nm": {"ε1": -0.1, "ε2": 14}, "interband_ε2": {"0.5 eV": 74, "0.75 eV": 45, "1 eV": 31, "1.25 eV": 25, "1.5 eV": 21, "2 eV": 14, "3 eV": 14, "5 eV": 7.8}, "plasmonic_quality_−ε1/ε2_at_633_nm": 0.01, "colour_CIELAB": {"L*": 73, "a*": 1, "b*": 1, "C*": 2}, "sunlight_absorbed_by_an_opaque_piece_percent": 45, "daylight_through_a_10_nm_film_percent": 31, "width_of_hyperbolic_range_eV": 0.0, "absorption_of_a_small_sphere_in_water_um2_per_um3": {"400 to 700 nm": 16, "700 to 1350 nm": 6.4}, "mean_interband_ε2_from_800_to_2500_nm": 36}, "structure": {"cell": {"a": 11.114, "b": 4.265, "c": 11.093, "beta": 118.05}, "sites": [["La", "4i", 0.0892, 0, 0.3997], ["La", "4i", 0.3098, 0, 0.8574], ["Pt", "4i", 0.0565, 0, 0.9143], ["Pt", "4i", 0.3528, 0, 0.3847], ["Cu", "4i", 0.41, 0, 0.1847]], "relaxed_in": "r²SCAN", "starting_structure": "a calculated one from the Alexandria database"}, "ground_state": {"method": "r²SCAN", "program": "dft", "energy_above_hull_meV_per_atom": 64, "magnetic_order": "none"}, "notes_on_the_results": {"notes": ["The free electrons' plasma energy is 2.98 eV (3.2 at 5° from c, 3.1 along b and 2.6 nearly perpendicular to the bc plane). The plasmon is given for light polarised in the direction in which the crystal conducts best. That polarisation's ε₁ first rises through zero at 1.94 eV, but with an ε₂ of 16 that is too damped to count as a plasmon. The lowest zero that is sharp, or has little loss, is the plasmon at 11.12 eV.", "For light polarised in the direction in which the crystal conducts best, the ε₂ of the transitions between bands is already over 1 at 0.3 eV, the lowest energy that is looked at, so no onset is given. A clear window, in which it stays under 1 just above the plasmon, is looked for only where the plasmon lies under 5 eV.", "At 633 nm, by axis, ε is −0.59 + 13i along b, −0.11 + 16i at 42° from c and 0.38 + 14i at 14° from a. Depending on the polarisation, the reflectance runs from 48 to 50%, a contrast of 3 points by the unrounded values.", "The absorption of a small sphere of it in water has no strong, clear peak between 0.5 and 5 eV, but rises to 68 μm² per μm³ by 5 eV. The sphere's plasmon needs ε₁ near −3.5 and a small ε₂.", "From 2.95 eV to 3.68 eV, ε₁ is negative for one polarisation and positive for another, and that is the widest of several such stretches. But to count as hyperbolic it has to be larger in size than ε₂ in both, and no such range is 0.05 eV wide. Within that stretch it comes nearest at 3.24 eV, where ε is −3.0 + 14i at 28° from c and 2.2 + 13i at 56° from a."]}, "run_times": {"this_property": ["r²SCAN single point with independent-particle optics (10 atoms, 288 k-points, 144-point k-mesh for the optics, 212 bands, k·p interpolation between the k-points): 52 s on 16 vCPUs (AMD EPYC)."]}}